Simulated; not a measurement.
{"formula": "MgCd2S3", "space_group": "Cmc2_1", "property": "spin–orbit splittings at the band edges", "method": {"name": "r²SCAN with spin–orbit coupling", "program": "dft", "known_error": "In our tests on 11 semiconductors with no atom heavier than tellurium, r²SCAN's split-off energies were typically 5% under the measured ones (in Carrier and Wei, arXiv:cond-mat/0403409), while its gaps are usually too narrow, and its spin splittings have had only one test against measurement (Sakano et al., arXiv:1205.3005)."}, "notes": ["The bands, and so the gap, were made self-consistent with spin–orbit coupling, with no atom moved.", "The remaining notes are on the crystal's structure and ground state.", "The gap in r²SCAN is typically 20 to 30% too narrow, by our tests."], "values": {"r²SCAN_gap_without_the_coupling_eV": 2.41, "r²SCAN_gap_with_the_coupling_eV": 2.39, "valence_top_at": "Γ", "conduction_bottom_at": "Γ", "valence_split_off_energy_eV": 0.057, "valence_spin_splitting_meV": 0, "valence_spin_splitting_coefficient_α_eV_Å": "under 0.05", "conduction_spin_splitting_meV": 0, "conduction_spin_splitting_coefficient_α_eV_Å": "under 0.05"}, "structure": {"cell": {"a": 12.341, "b": 7.125, "c": 6.669}, "sites": [["Mg", "4a", 0, 0.1645, 0], ["Cd", "8b", 0.1652, 0.3313, 0.4989], ["S", "4a", 0, 0.1559, 0.3675], ["S", "8b", 0.1617, 0.3289, 0.8817]], "relaxed_in": "r²SCAN", "starting_structure": "a calculated one from the Alexandria database"}, "ground_state": {"method": "r²SCAN", "program": "dft", "energy_above_hull_meV_per_atom": 8, "magnetic_order": "none"}, "notes_on_the_results": {"notes": ["Without the coupling, the valence edge at Γ has three levels within 18 meV. With it, the second pair of levels there lies 6.4 meV lower than the first, and the third 62 meV lower. That fits one threefold level which the crystal field has split, with a split-off energy of 57 meV, though the levels' orbitals weren't examined.", "Without the coupling, the conduction edge isn't a threefold level that lies clear of the other bands, so it gets no split-off energy.", "Spins at the valence edge: the band's two branches lie within 1 meV of each other. Near Γ they have no splitting that is linear in k, or one with a coefficient under 0.05 eV Å.", "Spins at the conduction edge: the band's two branches lie within 1 meV of each other. Near Γ they have no splitting that is linear in k, or one with a coefficient under 0.05 eV Å."]}, "run_times": {"this_property": ["r²SCAN+SOC single point with band energies (12 atoms, 36 k-points, with a search for the band edges over many further k-points): 45 s on 16 vCPUs (AMD EPYC)."]}}